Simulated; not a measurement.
{"formula": "TiNF", "space_group": "Pmmn", "property": "electric field gradients and quadrupole couplings", "method": {"name": "r²SCAN+rVV10", "program": "dft", "known_error": "In our tests on 74 crystals, 83 quadrupole couplings of various elements lay typically 10% from the measured ones, and within 25% four times in five, though small ones can be far off."}, "notes": ["The gradients are for atoms at rest. Vzz is the tensor's principal value of largest size. A coupling is the size of eQVzz/h, for the isotope's tabulated quadrupole moment Q (Stone, IAEA, INDC(NDS)-0833, 2021)."], "caution": "Some of these results are doubtful; see the notes after them.", "structure": {"origin_choice": 2, "cell": {"a": 3.049, "b": 3.927, "c": 5.692}, "sites": [["Ti", "2a", 0.25, 0.25, 0.1435], ["N", "2b", 0.25, 0.75, 0.082], ["F", "2b", 0.25, 0.75, 0.6233]], "relaxed_in": "r²SCAN+rVV10", "starting_structure": "a calculated one from the Materials Project"}, "values": {"sites": {"Ti": {"Vzz_1e21_V_per_m2": 4.18, "asymmetry": 0.66, "isotope": "49Ti", "quadrupole_coupling_size_MHz": 25.0, "highest_NQR_line_MHz": 5.11}, "N": {"Vzz_1e21_V_per_m2": -0.4, "asymmetry": 0.13, "Vzz_axis": "along c", "isotope": "14N", "quadrupole_coupling_size_MHz": 0.2, "highest_NQR_line_MHz": 0.156}, "F": {"Vzz_1e21_V_per_m2": -3.99, "asymmetry": 0.93}}}, "ground_state": {"method": "r²SCAN+rVV10", "program": "dft", "energy_above_hull_meV_per_atom": 60, "magnetic_order": "none"}, "notes_on_the_results": {"notes": ["By Löwdin's projections, N's p orbital along the axis of Vzz holds 1.41 electrons, and the two across it 1.38 each on average. These counts move charge from anions to cations, so they compare only between sites with like neighbours, and to about 0.03 electron. In our tests an imbalance of under 0.2 electron followed the gradient poorly.", "Where the asymmetry is near 1, Vzz's sign and axis say little.", "The remaining notes are on the crystal's structure and ground state.", "The crystal's relaxation moved far from the starting structure.", "Another structure of this formula, one built by analogy with a form of ZrNF, in space group P4/nmm, lies 22 meV per atom below the crystal.", "At its size, the gap in r²SCAN+rVV10 is typically 20 to 40% too narrow, by our tests, and can be under half the real one."]}, "run_times": {"this_property": ["r²SCAN+rVV10 single point with electric field gradients (6 atoms, 540 k-points): 8 s on 4 vCPUs (AMD EPYC).", "r²SCAN+rVV10 single point (6 atoms, 540 k-points): 11 s on 4 vCPUs (AMD EPYC).", "Together these used 76 vCPU-seconds."]}}